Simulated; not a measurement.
{"formula": "Co3Pt13", "space_group": "Amm2", "property": "electric field gradients and quadrupole couplings", "method": {"name": "r²SCAN", "program": "dft", "known_error": "These runs use the DFT code's usual PAW data, as the ground state did."}, "notes": ["The gradients are for atoms at rest. Vzz is the tensor's principal value of largest size. A coupling is the size of eQVzz/h, for the isotope's tabulated quadrupole moment Q (Stone, IAEA, INDC(NDS)-0833, 2021). A site's number counts its element's sites in the structure's order.", "Spin–orbit coupling is left out, which can move the gradients at and beside Pt. In our tests it moved some heavy elements' by next to nothing, and Bi's in Bi₂Se₃ by over half.", "The gradients are those of the magnetic state, whose order, uneven filling of the orbitals or slight distortion can give a site a gradient or an asymmetry that the structure's symmetry forbids. Where it makes a site's atoms differ, the largest is given. An NQR line leaves out the hyperfine field of that order, which would split it.", "The remaining notes are on the crystal's structure and ground state.", "r²SCAN puts the magnetic metals Cr, Fe and Co too low in energy beside many of their compounds, so one that has been made can seem unstable, most of all where that element is among its competing phases.", "r²SCAN can give a metal moments that are too large, or that the real one lacks, and can choose the wrong order."], "caution": "Some of these results are doubtful; see the notes after them.", "values": {"sites": {"Co1": {"Vzz_1e21_V_per_m2": -3.35, "asymmetry": 0.19, "isotope": "59Co", "quadrupole_coupling_size_MHz": 34.0, "highest_NQR_line_MHz": 7.26}, "Co2": {"Vzz_1e21_V_per_m2": 2.32, "asymmetry": 0.9, "isotope": "59Co", "quadrupole_coupling_size_MHz": 23.6, "highest_NQR_line_MHz": 4.62}, "Pt1": {"Vzz_1e21_V_per_m2": 2.41, "asymmetry": 0.78, "Vzz_axis": "along c"}, "Pt2": {"Vzz_1e21_V_per_m2": 4.73, "asymmetry": 0.08, "Vzz_axis": "along a (towards a neighbouring Co)"}, "Pt3": {"Vzz_1e21_V_per_m2": 2.57, "asymmetry": 0.57, "Vzz_axis": "along c"}, "Pt4": {"Vzz_1e21_V_per_m2": 3.74, "asymmetry": 0.3, "Vzz_axis": "at 77° to its shortest bond (to Pt)"}, "Pt5": {"Vzz_1e21_V_per_m2": 2.57, "asymmetry": 0.82, "Vzz_axis": "towards a neighbouring Co"}, "Pt6": {"Vzz_1e21_V_per_m2": 1.49, "asymmetry": 0.26, "Vzz_axis": "at 44° to its shortest bond (to Co)"}, "Pt7": {"Vzz_1e21_V_per_m2": 3.28, "asymmetry": 0.69, "Vzz_axis": "towards a neighbouring Co"}}}, "structure": {"cell": {"a": 5.499, "b": 9.097, "c": 9.465}, "sites": [["Co", "2a", 0, 0, 0], ["Co", "4c", 0.2526, 0, 0.2391], ["Pt", "2a", 0, 0, 0.4849], ["Pt", "2b", 0.5, 0, -0.0022], ["Pt", "2b", 0.5, 0, 0.4833], ["Pt", "4c", 0.2488, 0, 0.744], ["Pt", "4d", 0, 0.2434, 0.321], ["Pt", "4e", 0.5, 0.2425, 0.3192], ["Pt", "8f", 0.2472, 0.2407, 0.0712]], "relaxed_in": "r²SCAN", "starting_structure": "a calculated one from the Alexandria database"}, "ground_state": {"method": "r²SCAN", "program": "dft", "energy_above_hull_meV_per_atom": 88, "magnetic_order": "ferromagnetic"}, "notes_on_the_results": {"notes": ["At Pt1, a coarser mesh of k-points changes the gradient by 14%.", "At Pt3, a coarser mesh of k-points changes the gradient by 12%.", "At Pt4, a coarser mesh of k-points changes the gradient by 8%.", "At Pt6, a coarser mesh of k-points changes the gradient by 5%.", "By Löwdin's projections in the DFT code, Pt2's d orbitals hold 9.00 electrons, and dxy + dx²−y² − (dxz + dyz)/2 − dz² is +0.01, with z along the axis of Vzz; Pt4's d orbitals hold 9.03 electrons, and dxy + dx²−y² − (dxz + dyz)/2 − dz² is −0.04, with z along the axis of Vzz; Pt7's d orbitals hold 8.97 electrons, and dxy + dx²−y² − (dxz + dyz)/2 − dz² is −0.05, with z along the axis of Vzz. These counts move charge from anions to cations, so they compare only between sites with like neighbours, and to about 0.03 electron. A positive imbalance makes Vzz more positive, but uneven p orbitals, which aren't counted, often outweigh it.", "The gradient at Pt1, Pt2, Pt3, Pt4, Pt5, Pt6 and Pt7 is what is left of large parts that cancel.", "At Co1 and Co2, a coarser mesh of k-points may change the gradient by up to a quarter, or by 0.04 × 10²¹ V/m² where it is small.", "We haven't compared a gradient at Pt1, Pt2, Pt3, Pt4, Pt5, Pt6 and Pt7 with measurement, so the known error doesn't cover it.", "Where the asymmetry is near 1, Vzz's sign and axis say little."]}, "run_times": {"this_property": ["r²SCAN single point with electric field gradients (16 atoms, 800 k-points, spin-polarised): 8.3 min on 16 vCPUs (Intel Xeon).", "r²SCAN single point with electric field gradients on a coarser k-mesh as a check (16 atoms, 360 k-points, spin-polarised): 7.0 min on 16 vCPUs (Intel Xeon).", "r²SCAN single point, with its SCF unconverged (16 atoms, 360 k-points, spin-polarised): 7.4 min on 16 vCPUs (AMD EPYC).", "r²SCAN single point (16 atoms, 360 k-points, spin-polarised): 6.6 min on 32 vCPUs (AMD EPYC).", "Together these used 9.6 vCPU-hours."]}}